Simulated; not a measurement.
{"formula": "LuScS2Br2", "space_group": "Pmm2", "property": "orbital make-up of the electronic states", "method": {"name": "r²SCAN+rVV10, with Löwdin's projections of the states", "program": "our DFT code", "known_error": "In our tests on 61 crystals, our DFT code and VASP agreed within 0.05 eV on a centre and 1 point on a share nine times in ten, but another choice of orbitals often changes a share by 10 to 60% of itself, and typically moves a centre by 0.1 eV, or by 0.3 for an early metal's d and 0.7 for a metal's p."}, "notes": ["Our DFT code projects the states on free atoms' orbitals, made orthogonal by Löwdin's method, and our own script averages over energy, so counts and shares are approximate.", "A shell's centre is the mean energy of the middle 80% of its filled states, over all its element's atoms, and its marks are the means around their 10% and 90% points. Its count includes its share of the bonds, so a formally empty shell has one too.", "Energies are from the valence-band top, and states are counted down to −12 eV, or −17 for Lu 5d, Sc 3d, S 3p and Br 4p. A shell may have gaps between its marks, so its centre is a mean and needn't be a level. Weight in a distant band can pull a mark far out, and the centre too.", "The shares of the highest filled and the lowest empty state are means over any states that are degenerate with them. Those within 0.3 eV can differ, since a flatter band nearby can outweigh that state.", "The rest of the states lies in shells that aren't named, such as most elements' outer s, or in no orbital, as between the atoms. Most metals' empty p shells aren't projected on, so their neighbours' counts and shares take in part of that weight.", "The d shells of Lu and Sc are wide enough to take in part of the neighbours' states, so their weight in the filled states can be too high.", "r²SCAN puts Lu's filled 4f levels too high, so their centre is too shallow.", "These states are calculated without spin–orbit coupling, which would split Br 4p and Lu 4f.", "The remaining notes are on the crystal's structure and ground state.", "The gap in r²SCAN+rVV10 is typically 20 to 30% too narrow, by our tests."], "structure": {"cell": {"a": 3.84, "b": 5.181, "c": 7.977}, "sites": [["Lu", "1a", 0, 0, 0], ["Sc", "1d", 0.5, 0.5, 0.2643], ["S", "1b", 0, 0.5, 0.0465], ["S", "1c", 0.5, 0, 0.2309], ["Br", "1b", 0, 0.5, 0.4954], ["Br", "1c", 0.5, 0, 0.7559]], "relaxed_in": "r²SCAN+rVV10", "starting_structure": "a calculated one from the Open Quantum Materials Database"}, "values": {"filled_shells": {"Lu 5d": {"electrons_per_atom": 1.9, "centre_eV": null, "lower_mark_eV": null, "upper_mark_eV": -1.2}, "Lu 4f": {"electrons_per_atom": 14.0, "centre_eV": -3.54, "lower_mark_eV": -3.6, "upper_mark_eV": -3.4}, "Sc 3d": {"electrons_per_atom": 1.6, "centre_eV": null, "lower_mark_eV": null, "upper_mark_eV": -1.1}, "S 3p": {"electrons_per_atom": 4.8, "centre_eV": -1.88, "lower_mark_eV": -3.5, "upper_mark_eV": -0.6}, "Br 4p": {"electrons_per_atom": 5.4, "centre_eV": -1.95, "lower_mark_eV": -3.1, "upper_mark_eV": -0.8}}, "shares_within_0.3_eV_of_the_valence_band_top_percent": {"S 3p": 61, "Br 4p": 32, "Sc 3d": 2, "Lu 5d": 2, "Lu 4f": 2, "the rest": 1}, "shares_within_0.3_eV_of_the_conduction_band_bottom_percent": {"Sc 3d": 75, "Lu 5d": 10, "S 3p": 5, "Br 4p": 4, "the rest": 5}, "shares_of_the_highest_filled_state_percent": {"S 3p": 70, "Br 4p": 25, "Lu 5d": 2, "Lu 4f": 2, "Sc 3d": 1, "the rest": 1}, "shares_of_the_lowest_empty_state_percent": {"Sc 3d": 71, "Lu 5d": 14, "S 3p": 9, "Br 4p": 2, "the rest": 4}}, "ground_state": {"method": "r²SCAN+rVV10", "program": "our DFT code", "energy_above_hull_meV_per_atom": 8, "magnetic_order": "none"}, "notes_on_the_results": {"notes": ["Part of Lu 5d lies far down, among the s bands, which pull its lower mark down to −12.3 eV, and can pull its centre too, which comes out at −3.72 eV, so neither is given as a value.", "Part of Sc 3d lies far down, among the s bands, which pull its lower mark down to −8.5 eV, and can pull its centre too, which comes out at −2.41 eV, so neither is given as a value."]}, "run_times": {"this_property": ["Our DFT code, r²SCAN+rVV10 single point with density of states (6 atoms, 140 k-points, 1,155-point k-mesh for the density of states): 15 s on 16 vCPUs (Intel Xeon)."]}}